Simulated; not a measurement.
{"material": "amorphous SiO₂/largely crystalline HfO₂ with an oxide layer of 75% Ho and 25% Ti", "family": "dipole layers between amorphous silica and largely crystalline hafnia", "design": {"dopant": "Ti", "codopant": "Ho", "share": 75}, "added_cations_1e14_per_cm2": {"Ho": 5.44, "Ti": 1.81}, "method": "Learned potentials made this structure. NEP89 quenched the two films, and PET-MAD relaxed them, and then, with every mass set to 25 u, melted the middle of the stack at 5000 K, held it at 3200 K for 4.5 ps, cooled it to 1400 K in 9 ps and then to 100 K, and relaxed it. r²SCAN in our DFT code at 500 eV (PAW, Γ point, dipole correction) then relaxed it for up to 12 steps, towards 0.12 eV/Å. Atoms tagged 0 stayed where the potentials put them, and those tagged 2 moved as one body. The undoped stacks' and crystalline oxides' values were calculated beforehand in our DFT code, with the same PAW files. A threshold shift is the vacuum step of a blank, which is the same stack with a layer of HfO₂, less this stack's. The learned potential is poor for open 4f shells, so it melted Y in place of Ho, and only the DFT relaxation tells the two apart. There Ho is trivalent, with its 4f electrons held in the core, so their levels are left out of the gap.", "check_against_measurements": "This method missed its check: for six elements, differences between mean shifts were 0.32 V off, where 0.25 was allowed and predicting no change gives 0.44. That supports a large change's direction, and not its size. The other quantities are unchecked. No measured shift was compared for Ho. Measured with Ti alone, in other stacks: about +0.25 V for 1 nm of its oxide (Maeng et al., Applied Physics Letters 96, 082905, 2010).", "limits": "There is no silicon channel, gate metal or fixed charge, and the layer was put at the interface by hand. The potentials have no explicit long-range electrostatics. PET-MAD's energies favour large dipoles more than r²SCAN's do, so it probably exaggerates differences between layers. The slab's free faces can set its gap. The melt's height is fixed by an assumed volume for each oxide, which the added thickness mostly repeats.", "note": "This is one small glass. Its step scatters from glass to glass by 0.6 to 1.2 V, depending on the layer, so only the mean of many is a prediction. A state's shares are as our DFT code divides it among the atoms, and another division would give other shares.", "caution": "Some of these results are doubtful; see the notes after them.", "zero_of_the_shifts": "The blank only adds HfO₂ to HfO₂, which should shift nothing, yet its vacuum step lies 0.26 ± 0.05 V from that of the stack with no layer, for an unknown cause. So the zero of these shifts is unsure by about that much, and those from the blank were mostly more negative than the measured ones. This layer's mean shift is negative from the blank and positive from the stack with no layer, so the calculation doesn't show which way it moves a threshold.", "threshold_shift_of_all_cells_V": {"mean": -0.199, "standard_error": 0.074, "cells": 127, "mean_from_the_stack_with_no_layer": 0.061}, "r2SCAN": {"vacuum_step_hafnia_less_silica_eV": -0.946, "slab_gap_eV": 3.463, "highest_filled_state_shares": {"O": 0.93, "Si": 0.01, "Hf": 0.02, "Ho": 0.04, "Ti": 0.0}, "lowest_empty_state_shares": {"O": 0.2, "Si": 0.0, "Hf": 0.02, "Ho": 0.01, "Ti": 0.77}, "threshold_shift_V": -0.02, "largest_force_left_eV_per_angstrom": 0.528, "dopants": {"Ho": {"effective_coordination_number": 5.71, "oxygen_bond_angstrom": 2.267, "share_of_its_oxygens_on_Si": 0.28, "share_of_its_oxygens_on_Hf": 0.72}, "Ti": {"effective_coordination_number": 4.19, "oxygen_bond_angstrom": 1.856, "share_of_its_oxygens_on_Si": 0.25, "share_of_its_oxygens_on_Hf": 0.5}}, "Si_O_Si_bridges": 42, "oxygens_on_one_Si": 13, "O_O_bonds": 0}, "HSE06_on_that_structure": {"vacuum_step_hafnia_less_silica_eV": -1.049, "slab_gap_eV": 4.705}, "structure_from_the_learned_potentials": {"cell_angstrom": [10.5, 10.5, 29.0], "elements": "O Si Si Si O O O Si O O O O O O O Si O O Si Si O O Si O O Si O O Si O Si O Si O Si O O O Si O O O O O Si Si O O O Si O O O O Si O O Si O O O O O Si O Si O Si Si Si O O O O Hf O O O Hf Hf O Hf O Hf Hf O O Hf O O O O Hf O O O O Hf Hf O O O Hf O O Hf O O O O Hf O Hf Hf O O Hf Hf Hf O O O O O O O O O Hf O O Hf Hf Hf Hf O O O O Hf O O O O O O Ho Ho Ho O O O O O O O O Ti Ti Ho O O Ho Ho O", "tags": "000101011001010100111011011100010111100000010000100101010111101011000101121212111112222212121112122222221121222112121211212212111121221211222111111111111111111111111", "positions_angstrom": [[7.743, 0.365, 5.538], [9.655, 6.299, 8.157], [7.18, 1.645, 6.414], [8.401, 6.28, 11.024], [1.966, 5.513, 5.741], [3.045, 3.698, 9.823], [10.245, 7.582, 7.372], [1.793, 9.224, 10.256], [1.566, 0.258, 10.882], [6.762, 8.245, 5.344], [7.498, 1.3, 7.992], [8.835, 3.182, 14.401], [8.402, 5.485, 7.507], [9.033, 9.9, 12.027], [0.429, 5.288, 8.079], [1.173, 3.061, 12.4], [3.124, 0.401, 6.765], [3.268, 7.054, 7.503], [10.26, 9.619, 19.703], [3.893, 3.349, 11.206], [6.82, 6.563, 10.882], [9.973, 4.476, 5.787], [5.301, 6.072, 11.053], [5.058, 4.492, 11.326], [5.882, 6.712, 7.331], [10.028, 8.634, 12.015], [9.495, 1.023, 10.113], [7.259, 10.183, 10.1], [1.796, 0.036, 7.635], [5.55, 1.588, 6.214], [4.544, 6.226, 8.089], [0.345, 8.557, 10.58], [3.195, 3.532, 8.181], [9.166, 6.593, 9.642], [1.231, 5.544, 13.997], [7.56, 1.535, 12.025], [5.646, 2.533, 14.468], [1.057, 1.199, 8.529], [6.973, 10.341, 8.54], [4.412, 6.795, 5.205], [4.245, 4.676, 7.707], [9.366, 8.758, 5.353], [4.045, 2.17, 8.29], [8.567, 4.826, 11.669], [7.913, 9.271, 5.933], [8.308, 4.665, 6.109], [7.144, 5.593, 5.306], [2.264, 9.379, 8.68], [2.753, 3.421, 12.38], [2.872, 6.86, 5.925], [5.365, 10.351, 8.182], [4.58, 6.472, 9.662], [7.734, 9.245, 7.582], [2.852, 8.427, 11.162], [6.051, 6.814, 5.72], [0.492, 4.432, 12.975], [7.751, 3.126, 6.083], [8.311, 0.471, 11.08], [0.788, 1.832, 13.372], [4.602, 6.879, 12.261], [0.513, 8.848, 13.287], [1.903, 3.441, 7.169], [0.81, 0.477, 20.205], [0.908, 4.65, 6.646], [10.315, 6.244, 14.486], [3.172, 7.565, 12.515], [0.64, 10.018, 6.664], [0.274, 8.526, 6.173], [4.538, 0.976, 7.332], [0.573, 1.34, 10.081], [1.712, 7.989, 5.535], [0.722, 2.738, 10.868], [7.727, 0.887, 16.539], [2.184, 5.9, 21.974], [7.27, 4.224, 18.51], [10.157, 2.405, 21.767], [7.283, 5.863, 14.264], [2.185, 9.401, 21.977], [4.606, 2.454, 19.684], [4.618, 6.002, 19.583], [1.012, 2.404, 17.937], [10.334, 5.985, 19.681], [3.599, 9.171, 17.795], [3.65, 9.399, 23.374], [6.315, 0.656, 22.272], [7.43, 2.407, 21.975], [4.902, 5.905, 21.79], [6.315, 7.654, 22.273], [7.044, 4.147, 16.552], [4.945, 0.653, 23.747], [7.915, 7.579, 16.618], [7.76, 4.156, 23.791], [6.332, 6.048, 15.922], [6.075, 4.205, 20.143], [8.507, 5.758, 18.967], [7.427, 9.406, 21.978], [3.385, 0.008, 15.499], [3.65, 2.399, 23.374], [8.907, 2.404, 23.355], [10.199, 7.655, 23.722], [7.759, 0.657, 23.79], [10.156, 5.904, 21.767], [3.649, 5.899, 23.372], [4.902, 9.405, 21.791], [1.002, 7.575, 20.189], [10.416, 2.245, 19.549], [2.502, 7.649, 23.791], [5.979, 2.466, 18.147], [2.502, 4.15, 23.79], [4.946, 7.651, 23.748], [1.07, 0.65, 22.255], [4.683, 4.801, 15.929], [2.102, 7.722, 18.409], [1.07, 4.149, 22.253], [3.605, 7.793, 19.925], [2.502, 0.649, 23.795], [7.404, 0.903, 18.475], [8.907, 5.903, 23.355], [8.873, 4.903, 13.635], [1.965, 4.853, 15.2], [10.2, 4.151, 23.723], [6.125, 7.698, 20.118], [10.198, 0.654, 23.723], [4.946, 4.153, 23.749], [3.493, 6.284, 17.923], [4.903, 2.406, 21.792], [6.1, 0.698, 20.137], [6.471, 9.497, 18.184], [4.757, 9.477, 19.57], [1.808, 7.883, 16.263], [2.185, 2.398, 21.977], [3.575, 8.581, 15.753], [1.07, 7.65, 22.253], [8.906, 9.404, 23.355], [7.535, 7.665, 18.599], [7.429, 5.905, 21.976], [6.138, 6.064, 18.138], [0.549, 4.128, 20.122], [7.76, 7.654, 23.789], [6.315, 4.155, 22.273], [10.155, 9.404, 21.767], [3.598, 4.145, 19.417], [8.567, 2.733, 18.881], [0.893, 6.036, 18.043], [3.26, 8.623, 13.721], [0.722, 0.083, 15.592], [10.246, 8.328, 15.454], [6.842, 9.569, 15.544], [2.474, 4.426, 17.23], [2.09, 6.446, 12.95], [3.625, 0.747, 19.36], [4.64, 1.942, 11.592], [9.107, 7.298, 12.108], [5.888, 10.451, 13.685], [3.696, 2.506, 16.895], [8.74, 9.657, 14.753], [0.739, 9.375, 18.352], [5.3, 3.126, 16.144], [5.916, 1.514, 12.941], [2.279, 0.652, 17.361], [9.205, 8.27, 19.513], [5.389, 7.817, 15.641], [9.439, 1.232, 14.967], [1.97, 0.042, 13.771], [9.132, 0.308, 19.314]]}, "structure_after_r2SCAN": {"cell_angstrom": [10.5, 10.5, 29.0], "elements": "O Si Si Si O O O Si O O O O O O O Si O O Si Si O O Si O O Si O O Si O Si O Si O Si O O O Si O O O O O Si Si O O O Si O O O O Si O O Si O O O O O Si O Si O Si Si Si O O O O Hf O O O Hf Hf O Hf O Hf Hf O O Hf O O O O Hf O O O O Hf Hf O O O Hf O O Hf O O O O Hf O Hf Hf O O Hf Hf Hf O O O O O O O O O Hf O O Hf Hf Hf Hf O O O O Hf O O O O O O Ho Ho Ho O O O O O O O O Ti Ti Ho O O Ho Ho O", "tags": "000101011001010100111011011100010111100000010000100101010111101011000101121212111112222212121112122222221121222112121211212212111121221211222111111111111111111111111", "positions_angstrom": [[7.743, 0.365, 5.538], [9.655, 6.299, 8.157], [7.18, 1.645, 6.414], [8.473, 6.181, 11.028], [1.966, 5.513, 5.741], [3.114, 3.738, 9.822], [10.245, 7.582, 7.372], [1.798, 9.234, 10.224], [1.595, 0.282, 10.884], [6.762, 8.245, 5.344], [7.498, 1.3, 7.992], [9.172, 3.652, 14.635], [8.402, 5.485, 7.507], [8.862, 9.574, 11.831], [0.429, 5.288, 8.079], [1.144, 3.28, 12.201], [3.124, 0.401, 6.765], [3.268, 7.054, 7.503], [10.614, 9.894, 19.313], [3.953, 3.382, 11.202], [6.911, 6.54, 10.884], [9.973, 4.476, 5.787], [5.372, 6.126, 11.062], [5.045, 4.577, 11.421], [5.882, 6.712, 7.331], [10.09, 8.56, 11.94], [9.535, 1.008, 10.242], [7.185, 10.305, 10.111], [1.796, 0.036, 7.635], [5.55, 1.588, 6.214], [4.544, 6.226, 8.089], [0.36, 8.553, 10.483], [3.195, 3.532, 8.181], [9.198, 6.56, 9.648], [1.378, 5.71, 13.934], [7.688, 1.386, 12.225], [5.839, 2.592, 14.29], [1.057, 1.199, 8.529], [6.973, 10.341, 8.54], [4.412, 6.795, 5.205], [4.245, 4.676, 7.707], [9.366, 8.758, 5.353], [4.045, 2.17, 8.29], [8.592, 4.751, 11.722], [7.913, 9.271, 5.933], [8.308, 4.665, 6.109], [7.144, 5.593, 5.306], [2.264, 9.379, 8.68], [2.762, 3.351, 12.324], [2.872, 6.86, 5.925], [5.365, 10.351, 8.182], [4.65, 6.466, 9.658], [7.734, 9.245, 7.582], [2.898, 8.346, 10.951], [6.051, 6.814, 5.72], [0.631, 4.731, 12.754], [7.751, 3.126, 6.083], [8.324, 0.387, 11.122], [0.597, 2.045, 13.076], [4.759, 7.068, 12.222], [0.634, 8.991, 13.095], [1.903, 3.441, 7.169], [1.15, 0.816, 19.728], [0.908, 4.65, 6.646], [10.544, 6.5, 14.473], [3.318, 7.766, 12.404], [0.64, 10.018, 6.664], [0.274, 8.526, 6.173], [4.538, 0.976, 7.332], [0.592, 1.379, 10.076], [1.712, 7.989, 5.535], [0.764, 2.873, 10.662], [7.932, 1.154, 16.19], [2.525, 6.272, 21.524], [7.587, 4.53, 18.088], [10.498, 2.777, 21.318], [7.368, 6.164, 14.137], [2.526, 9.772, 21.527], [4.833, 2.751, 19.186], [4.946, 6.331, 19.184], [1.279, 2.768, 17.563], [10.657, 6.408, 19.234], [3.95, 9.638, 17.353], [3.991, 9.771, 22.925], [6.656, 1.028, 21.823], [7.771, 2.779, 21.525], [5.243, 6.277, 21.34], [6.656, 8.026, 21.823], [7.051, 4.418, 16.185], [5.286, 1.025, 23.297], [8.454, 8.088, 16.36], [8.102, 4.528, 23.341], [6.114, 6.208, 15.6], [6.415, 4.585, 19.681], [8.849, 6.05, 18.517], [7.768, 9.778, 21.528], [3.394, 0.656, 15.08], [3.991, 2.771, 22.925], [9.248, 2.776, 22.905], [10.54, 8.026, 23.272], [8.1, 1.029, 23.34], [10.497, 6.275, 21.318], [3.99, 6.271, 22.922], [5.243, 9.777, 21.342], [1.355, 8.024, 19.728], [10.695, 2.601, 19.164], [2.843, 8.021, 23.341], [6.329, 2.738, 17.784], [2.843, 4.521, 23.34], [5.287, 8.023, 23.298], [1.412, 1.021, 21.806], [4.674, 4.853, 15.514], [2.508, 8.082, 17.904], [1.411, 4.521, 21.803], [3.946, 8.142, 19.449], [2.843, 1.021, 23.346], [7.738, 1.196, 18.128], [9.248, 6.275, 22.905], [9.032, 5.244, 13.65], [2.023, 4.813, 15.047], [10.542, 4.523, 23.274], [6.452, 8.01, 19.712], [10.539, 1.026, 23.273], [5.287, 4.525, 23.299], [3.822, 6.543, 17.5], [5.244, 2.778, 21.342], [6.403, 1.041, 19.711], [6.805, 9.789, 17.814], [5.081, 9.835, 19.157], [2.285, 8.387, 15.8], [2.526, 2.77, 21.527], [3.975, 9.277, 15.265], [1.411, 8.022, 21.803], [9.247, 9.776, 22.905], [7.884, 7.956, 18.222], [7.77, 6.277, 21.526], [6.462, 6.407, 17.69], [0.871, 4.519, 19.646], [8.101, 8.026, 23.34], [6.656, 4.527, 21.824], [10.496, 9.776, 21.318], [3.885, 4.522, 19.159], [8.877, 3.032, 18.443], [1.21, 6.467, 17.589], [3.404, 9.086, 13.325], [0.807, 0.45, 15.358], [10.526, 8.697, 15.344], [7.253, 9.699, 15.385], [2.641, 4.67, 17.061], [2.347, 6.654, 13.042], [3.878, 1.013, 19.129], [4.736, 1.983, 11.532], [9.332, 7.116, 12.112], [5.793, 10.424, 13.8], [3.991, 2.768, 17.023], [9.03, 9.939, 14.429], [0.994, 9.664, 17.87], [5.48, 3.28, 15.937], [5.927, 1.435, 12.915], [2.401, 0.958, 17.04], [9.541, 8.527, 19.178], [5.604, 8.145, 15.421], [9.536, 1.559, 14.699], [1.912, 0.347, 13.484], [9.457, 0.574, 18.93]]}, "notes_on_the_results": {"known_limit": "Where our DFT code holds a lanthanide's 4f shell in the core, it uses pslibrary's PAW files with an added f projector. That projector was set by agreement with VASP, so a repeat in VASP isn't wholly independent. "}, "run_times": ["melt and quench of 2 cells with the learned potential PET-MAD, 64 runs (165 atoms): 2,099 to 6,058 s each on 4 vCPUs (AMD EPYC, Intel Xeon).", "r²SCAN relaxation in our DFT code, 128 runs (165 atoms): 140 to 911 s each on 16 vCPUs (AMD EPYC, Intel Xeon).", "HSE06 single point in our DFT code, 4 runs (165 atoms): 481 to 736 s each on 16 vCPUs (AMD EPYC)."]}